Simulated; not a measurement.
{"formula": "Ce2VCdAs2O2", "space_group": "P-4m2", "property": "plasma frequency and Fermi velocity", "method": {"name": "r²SCAN", "program": "The DFT code and BoltzTraP2 26.3.1", "known_error": "In our tests on 28 metals, its plasma frequencies missed the measured ones by 13% in the median and were mostly too high, most of all in the magnets Fe and FeSn, at 1.7 and 2.6 times the measured."}, "notes": ["BoltzTraP2 interpolated the bands from 892 irreducible k-points. The sums over the Fermi surface are at 300 K, without spin–orbit coupling. The plasma frequency is Drude's, unscreened. All electrons are taken to have one mean free path λ, which isn't calculated. Correlations that make electrons heavier are left out.", "These are the figures of the magnetic order that is given, and can change much with that order.", "Where Ce's 4f states lie at the Fermi level, their correlation can make the real velocity and plasma frequency far lower.", "The remaining notes are on the crystal's structure and ground state.", "r²SCAN leaves the 4f electron of trivalent Ce at the Fermi level, which can make an insulator a metal. A partly filled 4f shell has several states in r²SCAN, and a calculation can end in one that is up to 0.1 eV per atom above the lowest.", "r²SCAN can give a metal moments that are too large, or that the real one lacks, and can choose the wrong order."], "caution": "The crystal's structure or ground state is in some doubt; see the notes after the results.", "structure": {"cell": {"a": 4.112, "c": 9.098}, "sites": [["Ce", "2g", 0, 0.5, 0.3712], ["V", "1a", 0, 0, 0], ["Cd", "1b", 0.5, 0.5, 0], ["As", "2g", 0, 0.5, 0.8147], ["O", "1c", 0.5, 0.5, 0.5], ["O", "1d", 0, 0, 0.5]], "relaxed_in": "r²SCAN", "starting_structure": "a calculated one from the Open Quantum Materials Database"}, "values": {"plasma_frequency_eV": 1.18, "rms_fermi_velocity_1e5_m_per_s": 1.49, "resistivity_times_mean_free_path_1e-16_ohm_m2": 59.2, "lowest_plasma_frequency_eV": 0.51, "highest_plasma_frequency_eV": 1.4, "resistivity_times_mean_free_path_along_best_axis_1e-16_ohm_m2": 44.6, "resistivity_times_mean_free_path_along_worst_axis_1e-16_ohm_m2": 171, "spin_polarisation_of_current_percent": 100}, "ground_state": {"method": "r²SCAN", "program": "dft", "energy_above_hull_meV_per_atom": 65, "magnetic_order": "ferromagnetic", "kind_of_order_is_decided_in_this_method": false}, "notes_on_the_results": {"notes": ["The plasma frequency is 1.40 eV in the ab plane and 0.51 along c, with a root mean square of 1.18.", "The resistivity times λ is 44.6 × 10⁻¹⁶ Ω m² in the ab plane and 171 along c, with a harmonic mean of 59.2.", "The mean plasma frequency is 1.18 eV for the majority spin and 0.00 eV for the minority spin, which add in squares. In these sums the two spins have 0.47 and 0.00 states per eV and atom. With one relaxation time, the current's spin polarisation is 100%, in favour of the majority spin.", "The remaining notes are on the crystal's structure and ground state.", "The magnetic order is undecided, since the lowest states are too close to rank with confidence.", "In its magnetic order, a distortion strains the crystal by up to 0.2% and shifts atoms by up to 0.03 Å, which is averaged out in the structure that is given.", "The search for the ground state has two passes, and its times and messages cover both. That descent is used where it ends clearly lower. The competing phases had no such descent, so a magnetic one may have a lower state too, which would raise the crystal against it.", "The filling of the orbitals can lower the symmetry, and so split sites and k-points that would be equivalent. The space group, polarity and names of k-points here are those of the structure with any slight distortion averaged out. To within 0.01 Å, the relaxed atoms themselves have the space group C2."]}, "run_times": {"this_property": ["r²SCAN single point with band energies, 4 runs (8 atoms, 576 k-points, spin-polarised): from 4.2 min (bands at 140 k-points) to 9.1 min (bands at 345 k-points) on 4 vCPUs (Intel Xeon), summing to 23 min.", "r²SCAN single point with band energies (8 atoms, 576 k-points, bands at 892 k-points, spin-polarised): 99 s on 16 vCPUs (Intel Xeon).", "BoltzTraP2, band interpolation and Boltzmann transport, 3 runs (8 atoms, 8 bands): from 6 s (140 irreducible k-points) to 8 s (892 irreducible k-points) on 4 vCPUs (AMD EPYC), summing to 22 s.", "Together these used 2.0 vCPU-hours."]}}